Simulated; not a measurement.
{"formula": "TiVC", "space_group": "P3m1", "property": "optical response and colour of a metal", "method": {"name": "r²SCAN", "program": "dft", "known_error": "In our tests on 21 metals, its reflectance near 633 nm missed the measured one by 4 percentage points in the median, but by 19 to 28 in copper, TiN and AuAl₂, and in an earlier test by 38 in VN."}, "notes": ["The spectrum is that of independent particles, without local fields or spin–orbit coupling. The free electrons' damping isn't calculated, but taken as 0.1 eV. The transitions between bands are smeared by 0.1 eV, and their lifetimes, which would smooth peaks and dips, are left out.", "A reflectance is a flat surface's at normal incidence, and the colour is that of its mirror reflection in daylight. They and ε are means over polarisations. The film is free-standing and has that mean ε, and the sunlight is AM1.5G. The sphere is far smaller than the wavelength, and a value for a range is a mean over photon energy. The dip is the lowest clear local minimum from 390 to 750 nm, and its place is only rough.", "These are the figures of the magnetic order that is given, and can change much with that order. The plasma energy and colour can be far off if the moments are false.", "The lowest plasmon is taken as the first energy at which ε₁ rises through zero with an ε₂ under 2, or under 5 if that zero is sharp. The strongest peak of energy loss can lie far higher. Over 8 eV ε₁ often grazes zero, so the plasmon can be many eV wide, and another zero could have counted. Its energy hasn't been tested against measurement."], "caution": "The crystal's structure or ground state is in some doubt; see the notes after the results.", "values": {"unscreened_plasma_energy_of_free_electrons_eV": 3.14, "least_unscreened_plasma_energy_over_polarisations_eV": 2.69, "polarisation_of_plasmon_and_onset": "across c", "lowest_plasmon_eV": 17.69, "interband_onset_eV": null, "reflectance_percent": {"450 nm": 46, "550 nm": 51, "633 nm": 52, "650 nm": 51}, "permittivity_at_633_nm": {"ε1": 7.2, "ε2": 23}, "dip_in_reflectance": {"wavelength_nm": 460, "reflectance_percent": 46}, "interband_ε2": {"0.5 eV": 46, "0.75 eV": 39, "1 eV": 35, "1.25 eV": 23, "1.5 eV": 25, "2 eV": 23, "3 eV": 20, "5 eV": 8.7}, "colour_CIELAB": {"L*": 76, "a*": 1, "b*": 3, "C*": 3}, "sunlight_absorbed_by_an_opaque_piece_percent": 47, "daylight_through_a_10_nm_film_percent": 22, "width_of_hyperbolic_range_eV": 0.0, "absorption_of_a_small_sphere_in_water_um2_per_um3": {"400 to 700 nm": 11, "700 to 1350 nm": 4.8}, "mean_interband_ε2_from_800_to_2500_nm": 33}, "structure": {"cell": {"a": 2.958, "c": 4.703}, "sites": [["Ti", "1a", 0, 0, 0], ["V", "1b", "1/3", "2/3", 0.4965], ["C", "1c", "2/3", "1/3", 0.2646]], "relaxed_in": "r²SCAN", "starting_structure": "a calculated one from the Alexandria database"}, "ground_state": {"method": "r²SCAN", "program": "dft", "energy_above_hull_meV_per_atom": 97, "magnetic_order": "ferromagnetic"}, "notes_on_the_results": {"notes": ["The free electrons' plasma energy is 3.14 eV (3.3 across c and 2.7 along c). The plasmon is given for light polarised across c, where the crystal conducts best. That polarisation's ε₁ first rises through zero at 0.43 eV, but with an ε₂ of 53 that is too damped to count as a plasmon. The lowest zero that is sharp, or has little loss, is the plasmon at 17.69 eV.", "Up to 8 eV, the mean ε₂ of the transitions between bands has a local peak of 46 at 0.6 eV. For light polarised across c, the ε₂ of the transitions between bands is already over 1 at 0.3 eV, the lowest energy that is looked at, so no onset is given. A clear window, in which it stays under 1 just above the plasmon, is looked for only where the plasmon lies under 5 eV.", "At 633 nm, depending on the polarisation, it reflects 53% across c and 48% along c, a contrast of 5 points.", "The absorption of a small sphere of it in water has no strong, clear peak between 0.5 and 5 eV, but rises to 61 μm² per μm³ by 5 eV. The sphere's plasmon needs ε₁ near −3.5 and a small ε₂.", "From 3.17 eV to 4.15 eV, ε₁ is negative for one polarisation and positive for another, and that is the widest of several such stretches. But to count as hyperbolic it has to be larger in size than ε₂ in both, and no such range is 0.05 eV wide. Within that stretch it comes nearest at 3.80 eV, where ε is −3.1 + 13i across c and 5.5 + 16i along c.", "The remaining notes are on the crystal's structure and ground state.", "DFT often gives a metal weak moments that the real one lacks, so this one's may not be real."]}, "run_times": {"this_property": ["r²SCAN single point with independent-particle optics (3 atoms, 6,776 k-points, 38 bands, k·p interpolation between the k-points, spin-polarised): 2.3 min on 4 vCPUs (AMD EPYC)."]}}